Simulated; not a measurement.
{"formula": "GdYZn2As2O2", "space_group": "P4mm", "property": "band gap", "method": {"name": "HSE06, without phonons or spin–orbit coupling", "program": "dft", "known_error": "In our tests on 150 semiconductors to which it gave 1 to 4 eV, HSE06 missed the measured gap by 0.3 eV on average, and was up to about 1 eV too narrow in ionic ones."}, "notes": ["Whether the gap is direct is judged in the zone of the magnetic cell, which is twice as large as the crystal's primitive cell and folds its bands.", "HSE06 with spin–orbit coupling isn't set up here for magnets.", "The remaining notes are on the crystal's structure and ground state.", "r²SCAN can choose the wrong magnetic order, or give one to a crystal that really has none."], "structure": {"cell": {"a": 3.953, "c": 8.9}, "sites": [["Gd", "1a", 0, 0, 0], ["Y", "1b", 0.5, 0.5, 0.2479], ["Zn", "2c", 0.5, 0, 0.6257], ["As", "1a", 0, 0, 0.4467], ["As", "1b", 0.5, 0.5, 0.8051], ["O", "2c", 0.5, 0, 0.128]], "relaxed_in": "r²SCAN", "starting_structure": "a calculated one from the Open Quantum Materials Database"}, "values": {"band_gap_eV": 1.78, "gap_type": "direct", "least_direct_gap_eV": 1.78, "band_gap_with_spin_orbit_eV": null}, "ground_state": {"method": "r²SCAN", "program": "dft", "energy_above_hull_meV_per_atom": 1, "band_gap_eV": 1.49, "magnetic_order": "antiferromagnetic"}, "run_times": {"this_property": ["HSE06 single point with band energies (16 atoms, 32 k-points, bands at 1 k-point, spin-polarised): 75 s on 16 vCPUs (Intel Xeon).", "PBEsol+U single point (16 atoms, 8 k-points, spin-polarised): 6 s on 4 vCPUs (AMD EPYC).", "HSE06 single point (16 atoms, 32 k-points, spin-polarised): 70 s on 16 vCPUs (Intel Xeon).", "Together these used 39 vCPU-minutes."]}}